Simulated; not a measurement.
{"formula": "Cs6BaBr8", "space_group": "R-3", "property": "effective masses", "method": {"name": "r²SCAN+rVV10 without spin–orbit coupling or phonons, as the bare bands' conductivity masses, averaged over each edge's carriers at 300 K", "program": "The DFT code and BoltzTraP2 26.3.1", "known_error": "We have no test on bands as narrow as its holes', whose masses depend strongly on the functional, and whose real carriers often hop as small polarons, while in our tests the electrons' masses of 12 semiconductors were 8% off HSE06's."}, "notes": ["A carrier's mass is the harmonic mean over directions.", "The distance to the next band is the least at one k-point, among the states within 0.1 eV of the edge.", "Spin–orbit coupling splits a degenerate valence top, and can make the holes' density-of-states mass lighter.", "Values are capped at 50 mₑ. A heavier mass is only rough, and the interpolation's noise can make it far too light.", "Coordinates of k are in the reciprocal axes of the conventional cell.", "The remaining notes are on the crystal's structure and ground state.", "The gap of a halide in r²SCAN+rVV10 is typically 25 to 35% too narrow, by our tests."], "values": {"electron_mass_mₑ": 0.41, "electron_masses_by_direction_mₑ": {"in the ab plane": 0.42, "along c": 0.41}, "electron_density_of_states_mass_mₑ": 0.41, "effective_density_of_conduction_states_at_300_K_per_cm3": 6.5e+18, "conduction_bottom_at": "Γ", "distance_to_the_next_conduction_band_eV": 0.72, "hole_mass_mₑ": 11, "hole_masses_by_direction_mₑ": {"in the ab plane": 7.9, "along c": "over 50"}, "hole_density_of_states_mass_mₑ": 13, "effective_density_of_valence_states_at_300_K_per_cm3": 1.2e+21, "valence_top_at": "zone-boundary point k = (0, 0, 1.5)", "distance_to_the_next_valence_band_eV": 0.0}, "structure": {"cell": {"a": 10.485, "c": 21.04}, "sites": [["Cs", "18f", 0.0146, 0.4063, 0.9193], ["Ba", "3a", 0, 0, 0], ["Br", "6c", 0, 0, 0.3418], ["Br", "18f", 0.0075, 0.2565, 0.0844]], "relaxed_in": "r²SCAN+rVV10", "starting_structure": "a calculated one from the Alexandria database"}, "ground_state": {"method": "r²SCAN+rVV10", "program": "dft", "energy_above_hull_meV_per_atom": 52, "magnetic_order": "none"}, "notes_on_the_results": {"notes": ["Holes, whose edge lies at the zone-boundary point k = (0, 0, 1.5): 7.94 mₑ in the ab plane and 52 along c, with a harmonic mean of 11.1. Their density-of-states mass, with all bands and valleys, is 13.4 mₑ. Two bands meet at the edge, to within 5 meV."]}, "run_times": {"this_property": ["r²SCAN+rVV10 single point with band energies, 6 runs (15 atoms, 3×3×3 k-mesh): from 13 s (bands at 16 k-points) to 41 s (bands at 320 k-points) on 16 vCPUs (Intel Xeon), summing to 2.5 min.", "BoltzTraP2, band interpolation and Boltzmann transport (15 atoms, 10 bands, 279 irreducible k-points): 9 s on 4 vCPUs (AMD EPYC).", "Together these used 41 vCPU-minutes."]}}